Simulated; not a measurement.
{"formula": "FrBiSe2", "space_group": "R-3m", "property": "electric field gradients and quadrupole couplings", "method": {"name": "r²SCAN+rVV10", "program": "dft", "known_error": "In our tests on 74 crystals, 83 quadrupole couplings of various elements lay typically 10% from the measured ones, and within 25% four times in five, though small ones can be far off."}, "notes": ["The gradients are for atoms at rest. Vzz is the tensor's principal value of largest size. A coupling is the size of eQVzz/h, for the isotope's tabulated quadrupole moment Q (Stone, IAEA, INDC(NDS)-0833, 2021, and for Bi arXiv:2503.19488). The gradients are calculated with harder PAW data than usual, which can change the gradients at elements other than Bi by about a tenth.", "Spin–orbit coupling is left out, which can move the gradients at and beside Bi. In our tests it moved some heavy elements' by next to nothing, and Bi's in Bi₂Se₃ by over half.", "The remaining notes are on the crystal's structure and ground state.", "Rough estimates, from structures that learned potentials relaxed, put some other structures of this formula higher, and DFT didn't calculate them.", "Nearly all the compounds of Fr from which the hull is built are copies of like elements' compounds, so a missing competing phase is likelier than usual.", "Without spin–orbit coupling, the gap in r²SCAN+rVV10 of a compound of Pb, Bi or Po can be far wider than the real one, as it is in PbTe and Bi₂Te₃.", "With spin–orbit coupling a gap in r²SCAN+rVV10 is usually too narrow, so it needn't be nearer the real one than the gap without."], "values": {"sites": {"Fr": {"Vzz_1e21_V_per_m2": -34.3, "asymmetry": 0.0}, "Bi": {"Vzz_1e21_V_per_m2": 1.58, "asymmetry": 0.0, "Vzz_axis": "along c", "isotope": "209Bi", "quadrupole_coupling_size_MHz": 16.2, "highest_NQR_line_MHz": 2.69}, "Se": {"Vzz_1e21_V_per_m2": -3.46, "asymmetry": 0.0}}}, "structure": {"cell": {"a": 4.316, "c": 25.538}, "sites": [["Fr", "3a", 0, 0, 0], ["Bi", "3b", 0, 0, 0.5], ["Se", "6c", 0, 0, 0.2301]], "relaxed_in": "r²SCAN+rVV10", "starting_structure": "a guess, made by putting other elements into another crystal's structure, with its cell estimated from like compounds, by learned potentials and a fit to DFT's volumes"}, "ground_state": {"method": "r²SCAN+rVV10", "program": "dft", "energy_above_hull_meV_per_atom": 0, "magnetic_order": "none"}, "notes_on_the_results": {"notes": ["By Löwdin's projections, Bi's p orbital along the axis of Vzz holds 0.76 electrons, and the two across it 0.75 each on average. These counts move charge from anions to cations, so they compare only between sites with like neighbours, and to about 0.03 electron. In our tests an imbalance of under 0.2 electron followed the gradient poorly."]}, "run_times": {"this_property": ["r²SCAN+rVV10 single point with electric field gradients (4 atoms, 338 k-points, 800 eV cutoff): 48 s on 4 vCPUs (Intel Xeon).", "r²SCAN+rVV10 single point (4 atoms, 338 k-points): 29 s on 4 vCPUs (Intel Xeon).", "Together these used 5.1 vCPU-minutes."]}}